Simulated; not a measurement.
{"formula": "Au4Al", "space_group": "P2_13", "property": "surface energy and work function", "of": {"face": "(1 1 1)", "terminations": ["3 Au, with 3 Au at 0.83 Å and 3 Au at 1.36 Å beneath it as cut", "3 Au, with 3 Al at 0.64 Å beneath it as cut"]}, "method": {"name": "r²SCAN on a slab", "program": "dft", "known_error": "In our r²SCAN tests, work functions were 0.2 eV too low on average and up to 0.7 (37 faces of 16 crystals), and five elements' mean surface energies within 21% of measurement; compounds' are untested."}, "notes": ["The surface stress is rough: in our test on one face of a metal, it went from 0.8 to 1.9 N/m with the mesh and the thickness.", "The cut breaks 28.5 Au–Au (2.86 to 2.98 Å) and 21.3 Au–Al (2.60 to 3.09 Å) bonds per nm², for the two new faces together.", "The slab's two sides differ, so its energy and stress are their means, and any pair of numbers is in the order of the terminations.", "The slab is bare and stoichiometric. A learned potential (PET-OMat) chose its cut and starting positions, from which r²SCAN relaxed it, with its middle held. A reconstruction may have been missed, and no other thickness was tried.", "The values leave out spin–orbit coupling.", "The remaining notes are on the crystal's structure and ground state.", "The measured crystal that matches it was made under high pressure, and may be only metastable at normal pressure."], "structure": {"cell": {"a": 6.977}, "sites": [["Au", "4a", 0.0666, 0.0666, 0.0666], ["Au", "12b", 0.0346, 0.8628, 0.6984], ["Al", "4a", 0.686, 0.686, 0.686]], "relaxed_in": "r²SCAN", "starting_structure": "a measured one from the Crystallography Open Database", "slab": {"atoms": 60, "thickness_A": 12.1, "surface_cell": {"a": 9.87, "b": 9.87, "gamma": 60.0}}}, "values": {"mean_surface_energy_J_per_m2": 0.98, "work_function_eV": [4.97, 4.95], "mean_tensile_surface_stress_averaged_over_directions_N_per_m": 1.9, "outer_atoms_move_out_from_slab_middle_A": [{"Au": -0.38}, {"Au": -0.15}]}, "ground_state": {"method": "r²SCAN", "program": "dft", "energy_above_hull_meV_per_atom": 0, "magnetic_order": "none"}, "notes_on_the_results": {"notes": ["Another cut of this face gives 0.91 J/m², as the mean of its two sides."]}, "run_times": {"this_property": ["The learned potential PET-OMat, first guess at the structure, which DFT may not use (20 atoms): 16 s on 4 vCPUs (AMD EPYC).", "The learned potential PET-OMat, screening and relaxations of candidate slabs, 3 runs (at most 112 atoms): from 83 s (1 face) to 3.5 min (7 faces) on 16 vCPUs (AMD EPYC), summing to 6.4 min.", "r²SCAN relaxation in a fixed cell, 5 runs (cell with vacuum): from 70 s (60 atoms, 16 k-points, 5 steps) to 9.8 min (60 atoms, 24 k-points, 12 steps) on 16 vCPUs (AMD EPYC), summing to 20 min.", "r²SCAN single point, 8 runs: from 75 s (20 atoms, 640 k-points) to 3.1 min (60 atoms, 48 k-points, cell with vacuum) on 16 vCPUs (AMD EPYC), summing to 16 min.", "Together these used 11 vCPU-hours.", "These runs were for 5 cuts of its faces together."]}}